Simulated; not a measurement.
{"formula": "ZnCrSF5", "space_group": "P1", "property": "dielectric response", "method": {"name": "r²SCAN+U (U = 1 eV on Cr) finite displacements for the vibrations and the Born charges, by forces and Berry phases, and HSE06 perturbation theory for the electronic permittivity, at 0 K, in its magnetic order", "program": "dft", "known_error": "In our tests of this method on magnetic insulators in which HSE06 gave a value, most of them with a U, the electronic permittivity was typically 5% from the measured one (12 crystals, whose mean errors reached 10%), and the static one typically 7% (15, many measured at room temperature, whose mean errors reached 21%)."}, "notes": ["Perturbation theory here doesn't take r²SCAN with spin, so the electronic permittivity is HSE06's, on the same structure.", "The indices and the reflectance, at normal incidence, hold well below the gap and above the vibrations, and the polarisability is by Clausius and Mossotti's relation. A single permittivity is a mean over directions, and the single index and the reflectance follow from the mean electronic permittivity. The principal indices are listed lowest first, and the birefringence is their spread.", "Tensors have x along a and y in the plane of a and b, and a Born tensor is that of the atom at its site's listed position, with a row for each direction of the field. An element's sites are numbered in the structure's order.", "The listed frequencies are harmonic, at Γ and transverse, with each degenerate set given once. Stability away from Γ wasn't calculated.", "The static permittivity is for a cell that keeps its shape, so it leaves out any part from a piezoelectric strain.", "The remaining notes are on the crystal's structure and ground state.", "In our tests on five chlorides and bromides, the gap in r²SCAN with a U was up to 1.5 eV too narrow. We have tested no fluoride, whose gap may be several eV too narrow.", "r²SCAN+U can choose the wrong magnetic order, or give one to a crystal that really has none."], "caution": "The crystal's structure or ground state is in some doubt; see the notes after the results.", "structure": {"cell": {"a": 6.148, "b": 6.894, "c": 7.156, "alpha": 62.41, "beta": 79.26, "gamma": 95.75}, "sites": [["Zn", "1a", 0, 0, 0], ["Zn", "1a", 0.4246, 0.3697, 0.3742], ["Cr", "1a", 0.9195, 0.4895, -0.0137], ["Cr", "1a", 0.9191, 0.4747, 0.4943], ["S", "1a", 0.2342, 0.0715, 0.3584], ["S", "1a", 0.3343, 0.177, 0.0483], ["F", "1a", 0.2426, 0.5816, 0.3863], ["F", "1a", 0.2197, 0.4447, 0.8927], ["F", "1a", 0.6333, 0.5423, 0.0818], ["F", "1a", 0.5989, 0.3447, 0.5787], ["F", "1a", 0.8579, 0.7472, 0.2931], ["F", "1a", 0.8826, 0.5793, 0.7012], ["F", "1a", 0.8085, 0.1845, 0.0739], ["F", "1a", 1.063, 0.7872, -0.1019], ["F", "1a", 0.9484, 0.3821, 0.2781], ["F", "1a", 0.9916, 0.2019, 0.692]], "relaxed_in": "r²SCAN+U (U = 1 eV on Cr)", "starting_structure": "a calculated one from the Alexandria database"}, "values": {"static_permittivity": 5.15, "electronic_permittivity": 2.4, "ionic_permittivity": 2.75, "refractive_index": 1.55, "principal_refractive_indices": [1.494, 1.522, 1.628], "birefringence": 0.135, "reflectance_below_the_gap": 0.046, "electronic_polarisability_Å3_per_formula_unit": 9.8, "static_permittivity_tensor": [[5.43, 0.41, 0.87], [0.41, 4.62, 0.63], [0.87, 0.63, 5.4]], "electronic_permittivity_tensor": [[2.31, 0.05, 0.15], [0.05, 2.38, 0.12], [0.15, 0.12, 2.51]], "born_charges_e": [{"site": "Zn1", "mean": 2.29, "tensor": [[1.7, -0.08, 0.29], [0.06, 2.78, -0.1], [0.42, -0.02, 2.37]]}, {"site": "Zn2", "mean": 2.01, "tensor": [[2.42, 0.21, -0.18], [0.09, 1.94, 0.32], [0.07, 0.63, 1.68]]}, {"site": "Cr1", "mean": 3.11, "tensor": [[3.11, -0.16, -0.13], [0.2, 3.21, 0.36], [0.49, 0.06, 3.02]]}, {"site": "Cr2", "mean": 3.25, "tensor": [[3.23, 0.18, 0.1], [-0.24, 3.02, 0.11], [0.25, 0.38, 3.49]]}, {"site": "S1", "mean": -0.16, "tensor": [[-0.06, -0.29, -0.26], [-0.11, -0.06, -0.05], [-0.12, -0.33, -0.35]]}, {"site": "S2", "mean": 0.76, "tensor": [[0.68, -0.55, 0.53], [-0.5, 0.21, -0.25], [0.34, -0.7, 1.38]]}, {"site": "F1", "mean": -1.08, "tensor": [[-1.55, 0.17, 0.28], [0.29, -1.06, 0.01], [0.34, -0.11, -0.65]]}, {"site": "F2", "mean": -1.01, "tensor": [[-1.46, 0.76, -0.19], [0.54, -0.64, 0.03], [-0.8, 0.77, -0.92]]}, {"site": "F3", "mean": -1.08, "tensor": [[-1.66, 0.13, 0.76], [0.07, -0.73, -0.03], [0.37, -0.11, -0.83]]}, {"site": "F4", "mean": -1.2, "tensor": [[-1.9, -0.54, -0.03], [-0.5, -0.71, -0.2], [-0.14, -0.21, -1.0]]}, {"site": "F5", "mean": -1.12, "tensor": [[-0.73, 0.08, -0.17], [0.14, -1.28, 0.76], [-0.25, 0.58, -1.34]]}, {"site": "F6", "mean": -1.2, "tensor": [[-0.57, -0.17, -0.31], [-0.14, -1.01, -0.71], [-0.34, -0.8, -2.01]]}, {"site": "F7", "mean": -1.07, "tensor": [[-1.08, 0.13, 0.09], [0.04, -1.56, 0.13], [0.01, 0.08, -0.59]]}, {"site": "F8", "mean": -1.2, "tensor": [[-0.54, -0.16, 0.01], [-0.24, -2.2, 0.13], [0.03, 0.14, -0.84]]}, {"site": "F9", "mean": -1.08, "tensor": [[-0.7, -0.04, -0.29], [0.01, -0.96, -0.71], [-0.2, -0.73, -1.58]]}, {"site": "F10", "mean": -1.22, "tensor": [[-0.88, 0.32, -0.48], [0.32, -0.93, 0.19], [-0.46, 0.37, -1.83]]}], "infrared_active_frequencies_cm-1": [74, 77, 88, 95, 108, 120, 124, 133, 146, 150, 157, 171, 180, 182, 200, 204, 212, 227, 230, 236, 248, 258, 268, 284, 302, 313, 327, 342, 355, 358, 367, 382, 392, 415, 454, 476, 478, 483, 520, 525, 539, 547, 569, 610, 643], "permittivity_that_each_adds": [0.18, 0.28, 0.01, 0.03, 0.03, 0.21, 0.07, 0.01, 0.06, 0.01, 0.13, 0.07, 0.08, 0.1, 0.03, 0.05, 0.01, 0.02, 0.01, 0.11, 0.0, 0.05, 0.04, 0.01, 0.08, 0.01, 0.05, 0.03, 0.0, 0.06, 0.08, 0.06, 0.01, 0.03, 0.01, 0.0, 0.16, 0.03, 0.21, 0.06, 0.22, 0.02, 0.02, 0.0, 0.0], "other_optical_frequencies_cm-1": [], "highest_polar_longitudinal_frequency_cm-1": 650}, "ground_state": {"method": "r²SCAN+U", "program": "dft", "energy_above_hull_meV_per_atom": 175, "magnetic_order": "ferrimagnetic"}, "notes_on_the_results": {"notes": ["Of the 2.75 that the ions add to the mean permittivity, 0.28 comes from the vibration at 77 cm⁻¹ (kinetic energy 58% F and 34% Zn) and 0.22 from that at 539 cm⁻¹ (74% F and 26% Cr). The lowest vibration that adds 0.1 or more is at 74 cm⁻¹ (70% F, 14% S and 13% Zn), and adds 0.18. The polar vibrations' mean frequency, weighted by what each adds and taken over inverse squares, is 143 cm⁻¹.", "The lowest optical vibration's kinetic energy is 70% F, 14% S and 13% Zn, and the highest one's 97% S.", "For comparison, the crystal was relaxed again and calculated wholly in PBEsol, with a U of 2.8 eV on Cr. Its volume there is 0.2% smaller. Its gap on the k-mesh is then 1.48 eV. That gives a mean electronic permittivity of 2.71 and a static one of 5.50, with the lowest vibration at 71 cm⁻¹. That relaxation, and any run in PBEsol with phonons or Berry phases, count in this record's times, but not in its values.", "The remaining notes are on the crystal's structure and ground state.", "The crystal's relaxation moved far from the starting structure.", "Its opposed Cr moments are equal, as in an antiferromagnet, and it counts as ferrimagnetic only because no symmetry relates their sites."]}, "run_times": {"this_property": ["r²SCAN+U finite-difference Γ-point phonons with their ground state (16 atoms, 64 k-points, spin-polarised): 12 min on 16 vCPUs (AMD EPYC).", "r²SCAN+U single point with Berry-phase polarisation, 97 runs (16 atoms, 100 k-points, spin-polarised): 19 to 49 s each on 16 vCPUs (AMD EPYC), summing to 44 min.", "HSE06 single point (16 atoms, 3×3×3 k-mesh, spin-polarised): 48 s on 16 vCPUs (AMD EPYC).", "HSE06 DFPT permittivity and Born charges with their ground state (16 atoms, 3×3×3 k-mesh, further k-points of its own for the field's response, spin-polarised): 4.3 min on 32 vCPUs (AMD EPYC).", "PBEsol+U single point (16 atoms, 48 k-points, spin-polarised): 28 s on 4 vCPUs (AMD EPYC).", "PBEsol+U single point (16 atoms, 150 k-points, spin-polarised): 27 s on 16 vCPUs (AMD EPYC).", "PBEsol+U relaxation (16 atoms, 48 k-points, spin-polarised, 7 steps): 20 s on 16 vCPUs (AMD EPYC).", "PBEsol+U single point with band energies, 2 runs (16 atoms, 150 k-points, spin-polarised): 36 s (bands at 51 k-points) and 42 s (bands at 155 k-points) on 16 vCPUs (AMD EPYC).", "PBEsol+U DFPT Γ-point phonons, permittivity and Born charges with their ground state (16 atoms, 64 k-points, further k-points of its own for the field's response, spin-polarised): 2.5 min on 16 vCPUs (AMD EPYC).", "Together these used 19 vCPU-hours."]}}